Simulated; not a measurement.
{"formula": "CuAsO3", "space_group": "R-3", "property": "dielectric response", "method": {"name": "r²SCAN perturbation theory, at 0 K", "program": "dft", "known_error": "In our tests against measurements, in r²SCAN, electronic permittivities were typically 5% off (81 crystals)."}, "notes": ["HSE06, or a U, can also open a gap in a crystal that is really a metal, and an insulator's response then doesn't apply to it.", "The remaining notes are on the crystal's structure and ground state.", "r²SCAN binds monovalent Cu in oxides too weakly against divalent Cu and the metal, by about 0.1 eV for each Cu atom in our test against measurement. So it makes Cu₂O unstable against CuO and Cu, though the real one is stable.", "r²SCAN puts Cu's and Ag's filled d levels too high, so such a compound's gap is typically 0.8 to 1.5 eV too narrow, and can close."], "caution": "Some of these results are doubtful; see the notes after them.", "values": {"static_permittivity": null, "electronic_permittivity": null, "ionic_permittivity": null, "refractive_index": null, "principal_refractive_indices": null, "birefringence": null, "reflectance_below_the_gap": null, "electronic_polarisability_Å3_per_formula_unit": null, "static_permittivity_tensor": null, "electronic_permittivity_tensor": null, "born_charges_e": null, "infrared_active_frequencies_cm-1": null, "permittivity_that_each_adds": null, "other_optical_frequencies_cm-1": null, "highest_polar_longitudinal_frequency_cm-1": null}, "structure": {"cell": {"a": 4.955, "c": 14.847}, "sites": [["Cu", "6c", 0, 0, 0.1187], ["As", "6c", 0, 0, 0.3359], ["O", "18f", 0.0039, 0.3807, 0.93]], "relaxed_in": "r²SCAN", "starting_structure": "a calculated one from the Open Quantum Materials Database"}, "ground_state": {"method": "r²SCAN", "program": "dft", "energy_above_hull_meV_per_atom": 141, "magnetic_order": "none"}, "notes_on_the_results": {"notes": ["No permittivity is given. In r²SCAN the crystal has no gap, so it screens a steady field completely.", "The crystal has no gap in r²SCAN, and a separate run found one of 0.82 eV in HSE06.", "The remaining notes are on the crystal's structure and ground state.", "Learned potentials relaxed some other structures of this formula and put them higher, and DFT didn't calculate them, so one may still be lower."]}}